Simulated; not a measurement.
{"formula": "Sr2CaTe3", "space_group": "P-3m1", "property": "dielectric response", "method": {"name": "r²SCAN perturbation theory for the field, and r²SCAN+rVV10 finite displacements for the vibrations, at 0 K", "program": "dft", "known_error": "In our tests against measurements, in r²SCAN, electronic permittivities of main-group and closed-shell compounds were typically 4% too high (65 crystals), and static ones under 20 were 4% off (85, mostly measured at room temperature)."}, "notes": ["The indices and the reflectance, at normal incidence, hold well below the gap and above the vibrations, and the polarisability is by Clausius and Mossotti's relation.", "Tensors have x along a and y in the plane of a and b, and a Born tensor is that of the atom at its site's listed position, with a row for each direction of the field. An element's sites are numbered in the structure's order.", "The listed frequencies are harmonic, at Γ and transverse, with each degenerate set given once. Stability away from Γ wasn't calculated.", "The values leave out spin–orbit coupling.", "The remaining notes are on the crystal's structure and ground state.", "The gap in r²SCAN+rVV10 is typically 20 to 30% too narrow, by our tests.", "With spin–orbit coupling a gap in r²SCAN+rVV10 is usually too narrow, so it needn't be nearer the real one than the gap without."], "values": {"static_permittivity": 10.5, "electronic_permittivity": 5.56, "ionic_permittivity": 4.98, "refractive_index": 2.36, "principal_refractive_indices": [2.359, 2.359, 2.359], "birefringence": 0.0, "reflectance_below_the_gap": 0.164, "electronic_polarisability_Å3_per_formula_unit": 30.5, "static_permittivity_tensor": [[10.6, 0, 0], [0, 10.6, 0], [0, 0, 10.5]], "electronic_permittivity_tensor": [[5.56, 0, 0], [0, 5.56, 0], [0, 0, 5.56]], "born_charges_e": [{"site": "Sr", "mean": 2.37, "tensor": [[2.33, 0, 0], [0, 2.33, 0], [0, 0, 2.46]]}, {"site": "Ca", "mean": 2.34, "tensor": [[2.43, 0, 0], [0, 2.43, 0], [0, 0, 2.16]]}, {"site": "Te1", "mean": -2.37, "tensor": [[-2.33, 0, 0], [0, -2.33, 0], [0, 0, -2.45]]}, {"site": "Te2", "mean": -2.36, "tensor": [[-2.38, 0, 0], [0, -2.38, 0], [0, 0, -2.31]]}], "infrared_active_frequencies_cm-1": [72, 95, 119, 130, 150, 203], "permittivity_that_each_adds": [0.03, 0.05, 1.46, 1.5, 1.84, 0.1], "other_optical_frequencies_cm-1": [68, 92, 112, 161], "highest_polar_longitudinal_frequency_cm-1": 213}, "structure": {"cell": {"a": 4.637, "c": 11.369}, "sites": [["Sr", "2d", "1/3", "2/3", 0.3283], ["Ca", "1a", 0, 0, 0], ["Te", "1b", 0, 0, 0.5], ["Te", "2d", "1/3", "2/3", 0.8442]], "relaxed_in": "r²SCAN+rVV10", "starting_structure": "a calculated one from the Open Quantum Materials Database"}, "ground_state": {"method": "r²SCAN+rVV10", "program": "dft", "energy_above_hull_meV_per_atom": 6, "magnetic_order": "none"}, "notes_on_the_results": {"notes": ["Of the 4.98 that the ions add to the mean permittivity, 1.84 comes from the vibration at 150 cm⁻¹ (kinetic energy 80% Ca and 19% Te), 1.50 from that at 130 cm⁻¹ (53% Sr and 40% Te) and 1.46 from that at 119 cm⁻¹ (60% Sr and 37% Te). The polar vibrations' mean frequency, weighted by what each adds and taken over inverse squares, is 133 cm⁻¹.", "The lowest optical vibration's kinetic energy is 63% Te and 37% Sr, and the highest one's 82% Ca.", "The structure's symmetry forbids piezoelectricity."]}, "run_times": {"this_property": ["r²SCAN+rVV10 finite-difference Γ-point phonons with their ground state (6 atoms, 72 k-points): 18 s on 16 vCPUs (AMD EPYC).", "r²SCAN DFPT permittivity and Born charges with their ground state (6 atoms, 72 k-points, further k-points of its own for the field's response): 29 s on 4 vCPUs (AMD EPYC).", "Together these used 6.7 vCPU-minutes."]}}